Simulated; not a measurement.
{"material": "amorphous La₀.₉Zr₀.₁O₁.₅₅ on GaN", "family": "amorphous insulators on GaN and silicon carbide", "design": {"channel": "GaN", "host": "La", "guest": "Zr", "share": 0.1, "nitrogen": 0}, "what": "one periodic stack of amorphous La₀.₉Zr₀.₁O₁.₅₅ and GaN(0001), with two interfaces", "formula": "Ga120La34Zr4H18N120O68", "method": "Quenched from the melt with the learned potential PET-MAD, and partly relaxed in r²SCAN with the channel's inner planes held. The barriers use this stack's line-up, HSE06 edges for the channel, and dielectric-dependent PBE0 edges for the vibrating glass. The channel is two mirrored halves, whose backs are capped with hydrogen and face each other across a gap.", "check_against_measurements": {"summary": "Barriers for holes were compared with 18 photoemission values from three groups, mostly of simple oxides on GaN. A change of insulator within one group's values was 0.63 eV off, against 1.03 eV for predicting no change, but among the metal oxides alone it was hardly better than predicting no change. Barriers for electrons failed the same check (1.6 eV off, no better than no change), and oxynitrides, the interface's own dipole and the other properties are unchecked.", "properties": {"barrier for holes": {"bar": "missed, with an error in a change of 0.63 eV, where 0.5 was allowed and predicting no change gives 1.03", "least_change_taken_as_resolved": "0.65 eV"}}, "failed": {"barrier for electrons": "an error in a change of 1.63 eV, against a bar of 0.50 and 1.60 for predicting no change"}}, "known_limit": "Against 12 measured cases on GaN and SiC, ten of this method's conduction edges were within about 0.8 eV, as often high as low. MgO's was about 3 eV too low, and that of an oxide of Al and Ti 1.5 eV too high. So a change in the barrier for electrons between insulators was no better than predicting none.", "caveats": ["By our own rule, a cell is partly crystallised if its cations' strongest Bragg peak is over half a perfect crystal's. Glassy ones have 0.15 to 0.4 of it, and some lie between.", "The hybrid's gaps of these glasses can miss those of real films by about 2 eV either way. Silica's is 9.9 eV against a measured 8.9 (Afanas'ev and Stesmans, 2000), and MgO's barriers on GaN are 2.3 eV for holes and 0.1 for electrons, against a measured 1.2 and 2.8 (Supardan and colleagues, 2019)."], "against_photoemission": "This very pair wasn't compared. In the check's La₂O₃ on GaN, the barrier for holes is 0.97 eV below one group's measured value. This design may miss by another amount.", "quench_ps": 13.8, "partly_crystallised": false, "strongest_bragg_peak_of_the_cations": 0.326, "barriers_ev": {"electrons": 1.826, "holes": 0.135}, "r2scan_gap_at_one_k_point_ev": 1.962, "largest_force_left_ev_angstrom": 0.253, "structure_from_learned_potential": {"lattice_angstrom": [[9.567, 5.524, 0.0], [-9.567, 5.524, 0.0], [0.0, 0.0, 47.747]], "sites_fractional": [["Ga", 0.998, 0.5046, 0.5906], ["Ga", 0.1653, 0.835, 0.5789], ["Ga", 0.0001, 0.0018, 0.5863], ["Ga", 0.1675, 0.3362, 0.5903], ["Ga", 0.3347, 0.6676, 0.5891], ["Ga", 0.3336, 0.1689, 0.5877], ["Ga", 0.4948, 0.4998, 0.5907], ["Ga", 0.6645, 0.8356, 0.5888], ["Ga", 0.4981, 0.9966, 0.5849], ["Ga", 0.6677, 0.3351, 0.5894], ["Ga", 0.8298, 0.6631, 0.593], ["Ga", 0.8314, 0.1643, 0.5773], ["N", 0.1656, 0.6663, 0.5749], ["N", 0.3324, 0.0024, 0.5726], ["N", 0.1676, 0.1706, 0.5745], ["N", 0.3297, 0.5001, 0.5746], ["N", 0.4982, 0.8305, 0.5734], ["N", 0.5019, 0.3358, 0.5754], ["N", 0.6662, 0.6667, 0.5768], ["N", 0.832, 0.9976, 0.5725], ["N", 0.6649, 0.168, 0.5732], ["N", 0.8323, 0.5016, 0.5758], ["N", 0.9944, 0.8294, 0.5745], ["N", 0.9991, 0.3365, 0.5753], ["Ga", 0.1671, 0.6643, 0.5328], ["Ga", 0.3345, 0.0023, 0.5317], ["Ga", 0.1675, 0.1682, 0.5336], ["Ga", 0.3337, 0.4999, 0.534], ["Ga", 0.4998, 0.8317, 0.533], ["Ga", 0.5007, 0.3349, 0.5341], ["Ga", 0.6664, 0.6657, 0.5349], ["Ga", 0.8325, 0.9967, 0.5316], ["Ga", 0.6644, 0.1678, 0.5318], ["Ga", 0.8331, 0.5008, 0.5345], ["Ga", 0.9962, 0.8316, 0.5327], ["Ga", 0.0036, 0.337, 0.5329], ["N", 0.0, 0.5, 0.5198], ["N", 0.1667, 0.8333, 0.5198], ["N", 0.0, 0.0, 0.5198], ["N", 0.1667, 0.3333, 0.5198], ["N", 0.3333, 0.6667, 0.5198], ["N", 0.3333, 0.1667, 0.5198], ["N", 0.5, 0.5, 0.5198], ["N", 0.6667, 0.8333, 0.5198], ["N", 0.5, 0.0, 0.5198], ["N", 0.6667, 0.3333, 0.5198], ["N", 0.8333, 0.6667, 0.5198], ["N", 0.8333, 0.1667, 0.5198], ["Ga", 0.0, 0.5, 0.4788], ["Ga", 0.1667, 0.8333, 0.4788], ["Ga", 0.0, 0.0, 0.4788], ["Ga", 0.1667, 0.3333, 0.4788], ["Ga", 0.3333, 0.6667, 0.4788], ["Ga", 0.3333, 0.1667, 0.4788], ["Ga", 0.5, 0.5, 0.4788], ["Ga", 0.6667, 0.8333, 0.4788], ["Ga", 0.5, 0.0, 0.4788], ["Ga", 0.6667, 0.3333, 0.4788], ["Ga", 0.8333, 0.6667, 0.4788], ["Ga", 0.8333, 0.1667, 0.4788], ["N", 0.1667, 0.6667, 0.4654], ["N", 0.3333, 1.0, 0.4654], ["N", 0.1667, 0.1667, 0.4654], ["N", 0.3333, 0.5, 0.4654], ["N", 0.5, 0.8333, 0.4654], ["N", 0.5, 0.3333, 0.4654], ["N", 0.6667, 0.6667, 0.4654], ["N", 0.8333, 1.0, 0.4654], ["N", 0.6667, 0.1667, 0.4654], ["N", 0.8333, 0.5, 0.4654], ["N", 0.0, 0.8333, 0.4654], ["N", 1.0, 0.3333, 0.4654], ["Ga", 0.1667, 0.6667, 0.4244], ["Ga", 0.3333, 1.0, 0.4244], ["Ga", 0.1667, 0.1667, 0.4244], ["Ga", 0.3333, 0.5, 0.4244], ["Ga", 0.5, 0.8333, 0.4244], ["Ga", 0.5, 0.3333, 0.4244], ["Ga", 0.6667, 0.6667, 0.4244], ["Ga", 0.8333, 1.0, 0.4244], ["Ga", 0.6667, 0.1667, 0.4244], ["Ga", 0.8333, 0.5, 0.4244], ["Ga", 0.0, 0.8333, 0.4244], ["Ga", 1.0, 0.3333, 0.4244], ["N", 0.0, 0.5, 0.411], ["N", 0.1667, 0.8333, 0.411], ["N", 0.0, 0.0, 0.411], ["N", 0.1667, 0.3333, 0.411], ["N", 0.3333, 0.6667, 0.411], ["N", 0.3333, 0.1667, 0.411], ["N", 0.5, 0.5, 0.411], ["N", 0.6667, 0.8333, 0.411], ["N", 0.5, 0.0, 0.411], ["N", 0.6667, 0.3333, 0.411], ["N", 0.8333, 0.6667, 0.411], ["N", 0.8333, 0.1667, 0.411], ["Ga", 0.0, 0.5, 0.3701], ["Ga", 0.1667, 0.8333, 0.3701], ["Ga", 0.0, 0.0, 0.3701], ["Ga", 0.1667, 0.3333, 0.3701], ["Ga", 0.3333, 0.6667, 0.3701], ["Ga", 0.3333, 0.1667, 0.3701], ["Ga", 0.5, 0.5, 0.3701], ["Ga", 0.6667, 0.8333, 0.3701], ["Ga", 0.5, 0.0, 0.3701], ["Ga", 0.6667, 0.3333, 0.3701], ["Ga", 0.8333, 0.6667, 0.3701], ["Ga", 0.8333, 0.1667, 0.3701], ["N", 0.1667, 0.6667, 0.3566], ["N", 0.3333, 1.0, 0.3566], ["N", 0.1667, 0.1667, 0.3566], ["N", 0.3333, 0.5, 0.3566], ["N", 0.5, 0.8333, 0.3566], ["N", 0.5, 0.3333, 0.3566], ["N", 0.6667, 0.6667, 0.3566], ["N", 0.8333, 1.0, 0.3566], ["N", 0.6667, 0.1667, 0.3566], ["N", 0.8333, 0.5, 0.3566], ["N", 0.0, 0.8333, 0.3566], ["N", 1.0, 0.3333, 0.3566], ["H", 0.3333, 1.0, 0.3353], ["H", 0.1667, 0.1667, 0.3353], ["H", 0.3333, 0.5, 0.3353], ["H", 0.5, 0.8333, 0.3353], ["H", 0.6667, 0.6667, 0.3353], ["H", 0.6667, 0.1667, 0.3353], ["H", 0.8333, 0.5, 0.3353], ["H", 0.0, 0.8333, 0.3353], ["H", 1.0, 0.3333, 0.3353], ["Ga", 0.0144, 0.5042, 0.999], ["Ga", 0.1794, 0.8371, 0.9994], ["Ga", 0.999, 0.9986, 0.0071], ["Ga", 0.1667, 0.3339, 0.0081], ["Ga", 0.3366, 0.668, 0.0082], ["Ga", 0.3325, 0.164, 0.9968], ["Ga", 0.5028, 0.4967, 0.9953], ["Ga", 0.6677, 0.827, 0.9978], ["Ga", 0.5094, 0.0048, 0.9969], ["Ga", 0.6705, 0.3352, 0.9994], ["Ga", 0.8397, 0.6645, 0.9973], ["Ga", 0.8491, 0.1699, 0.999], ["N", 0.1715, 0.6701, 0.0152], ["N", 0.3433, 0.0054, 0.0127], ["N", 0.1683, 0.1664, 0.0137], ["N", 0.3376, 0.4996, 0.0134], ["N", 0.5053, 0.8354, 0.0126], ["N", 0.4977, 0.3311, 0.012], ["N", 0.6699, 0.6622, 0.0117], ["N", 0.8307, 0.995, 0.014], ["N", 0.6779, 0.1686, 0.0119], ["N", 0.8433, 0.5014, 0.0124], ["N", 0.0072, 0.8344, 0.0122], ["N", 0.0033, 0.3366, 0.0154], ["Ga", 0.1649, 0.6667, 0.0557], ["Ga", 0.3356, 0.0014, 0.0535], ["Ga", 0.1689, 0.166, 0.056], ["Ga", 0.3364, 0.5003, 0.0559], ["Ga", 0.5034, 0.8371, 0.0547], ["Ga", 0.4998, 0.3331, 0.0532], ["Ga", 0.6672, 0.6656, 0.053], ["Ga", 0.8309, 0.9994, 0.0551], ["Ga", 0.6679, 0.1673, 0.0533], ["Ga", 0.8341, 0.4999, 0.0535], ["Ga", 0.0002, 0.8306, 0.0546], ["Ga", 0.9977, 0.3337, 0.0558], ["N", 0.0, 0.5, 0.0678], ["N", 0.1667, 0.8333, 0.0678], ["N", 0.0, 0.0, 0.0678], ["N", 0.1667, 0.3333, 0.0678], ["N", 0.3333, 0.6667, 0.0678], ["N", 0.3333, 0.1667, 0.0678], ["N", 0.5, 0.5, 0.0678], ["N", 0.6667, 0.8333, 0.0678], ["N", 0.5, 0.0, 0.0678], ["N", 0.6667, 0.3333, 0.0678], ["N", 0.8333, 0.6667, 0.0678], ["N", 0.8333, 0.1667, 0.0678], ["Ga", 0.0, 0.5, 0.1088], ["Ga", 0.1667, 0.8333, 0.1088], ["Ga", 0.0, 0.0, 0.1088], ["Ga", 0.1667, 0.3333, 0.1088], ["Ga", 0.3333, 0.6667, 0.1088], ["Ga", 0.3333, 0.1667, 0.1088], ["Ga", 0.5, 0.5, 0.1088], ["Ga", 0.6667, 0.8333, 0.1088], ["Ga", 0.5, 0.0, 0.1088], ["Ga", 0.6667, 0.3333, 0.1088], ["Ga", 0.8333, 0.6667, 0.1088], ["Ga", 0.8333, 0.1667, 0.1088], ["N", 0.1667, 0.6667, 0.1222], ["N", 0.3333, 1.0, 0.1222], ["N", 0.1667, 0.1667, 0.1222], ["N", 0.3333, 0.5, 0.1222], ["N", 0.5, 0.8333, 0.1222], ["N", 0.5, 0.3333, 0.1222], ["N", 0.6667, 0.6667, 0.1222], ["N", 0.8333, 1.0, 0.1222], ["N", 0.6667, 0.1667, 0.1222], ["N", 0.8333, 0.5, 0.1222], ["N", 0.0, 0.8333, 0.1222], ["N", 1.0, 0.3333, 0.1222], ["Ga", 0.1667, 0.6667, 0.1632], ["Ga", 0.3333, 1.0, 0.1632], ["Ga", 0.1667, 0.1667, 0.1632], ["Ga", 0.3333, 0.5, 0.1632], ["Ga", 0.5, 0.8333, 0.1632], ["Ga", 0.5, 0.3333, 0.1632], ["Ga", 0.6667, 0.6667, 0.1632], ["Ga", 0.8333, 1.0, 0.1632], ["Ga", 0.6667, 0.1667, 0.1632], ["Ga", 0.8333, 0.5, 0.1632], ["Ga", 0.0, 0.8333, 0.1632], ["Ga", 1.0, 0.3333, 0.1632], ["N", 0.0, 0.5, 0.1766], ["N", 0.1667, 0.8333, 0.1766], ["N", 0.0, 0.0, 0.1766], ["N", 0.1667, 0.3333, 0.1766], ["N", 0.3333, 0.6667, 0.1766], ["N", 0.3333, 0.1667, 0.1766], ["N", 0.5, 0.5, 0.1766], ["N", 0.6667, 0.8333, 0.1766], ["N", 0.5, 0.0, 0.1766], ["N", 0.6667, 0.3333, 0.1766], ["N", 0.8333, 0.6667, 0.1766], ["N", 0.8333, 0.1667, 0.1766], ["Ga", 0.0, 0.5, 0.2176], ["Ga", 0.1667, 0.8333, 0.2176], ["Ga", 0.0, 0.0, 0.2176], ["Ga", 0.1667, 0.3333, 0.2176], ["Ga", 0.3333, 0.6667, 0.2176], ["Ga", 0.3333, 0.1667, 0.2176], ["Ga", 0.5, 0.5, 0.2176], ["Ga", 0.6667, 0.8333, 0.2176], ["Ga", 0.5, 0.0, 0.2176], ["Ga", 0.6667, 0.3333, 0.2176], ["Ga", 0.8333, 0.6667, 0.2176], ["Ga", 0.8333, 0.1667, 0.2176], ["N", 0.1667, 0.6667, 0.231], ["N", 0.3333, 1.0, 0.231], ["N", 0.1667, 0.1667, 0.231], ["N", 0.3333, 0.5, 0.231], ["N", 0.5, 0.8333, 0.231], ["N", 0.5, 0.3333, 0.231], ["N", 0.6667, 0.6667, 0.231], ["N", 0.8333, 1.0, 0.231], ["N", 0.6667, 0.1667, 0.231], ["N", 0.8333, 0.5, 0.231], ["N", 0.0, 0.8333, 0.231], ["N", 1.0, 0.3333, 0.231], ["H", 0.3333, 1.0, 0.2523], ["H", 0.1667, 0.1667, 0.2523], ["H", 0.3333, 0.5, 0.2523], ["H", 0.5, 0.8333, 0.2523], ["H", 0.6667, 0.6667, 0.2523], ["H", 0.6667, 0.1667, 0.2523], ["H", 0.8333, 0.5, 0.2523], ["H", 0.0, 0.8333, 0.2523], ["H", 1.0, 0.3333, 0.2523], ["O", 0.2864, 0.1376, 0.9592], ["O", 0.6592, 0.6408, 0.7924], ["La", 0.3293, 0.9165, 0.8577], ["O", 0.502, 0.2622, 0.6841], ["O", 0.7598, 0.3597, 0.7836], ["O", 0.1907, 0.6992, 0.8299], ["La", 0.3676, 0.4715, 0.7898], ["O", 0.3278, 0.9619, 0.9072], ["La", 0.1196, 0.9235, 0.93], ["O", 0.2318, 0.041, 0.7249], ["O", 0.3377, 0.1542, 0.626], ["O", 0.5207, 0.1674, 0.854], ["O", 0.5161, 0.6577, 0.6768], ["La", 0.8876, 0.2695, 0.6452], ["O", 0.8545, 0.6023, 0.8271], ["O", 0.2378, 0.6163, 0.6799], ["O", 0.4891, 0.9985, 0.6223], ["Zr", 0.3305, 0.5169, 0.6547], ["O", 0.0016, 0.6408, 0.696], ["O", 0.109, 0.0914, 0.8141], ["O", 0.9887, 0.4561, 0.8603], ["O", 0.8925, 0.8913, 0.9147], ["O", 0.7656, 0.5359, 0.8961], ["La", 0.9913, 0.1911, 0.7866], ["La", 0.7983, 0.2393, 0.8714], ["O", 0.4645, 0.4929, 0.744], ["O", 0.9268, 0.1108, 0.6696], ["O", 0.3852, 0.763, 0.8787], ["O", 0.9543, 0.2547, 0.7411], ["O", 0.3514, 0.9551, 0.6706], ["La", 0.2405, 0.525, 0.8585], ["O", 0.8158, 0.8809, 0.7101], ["Zr", 0.6315, 0.8111, 0.8002], ["La", 0.7512, 0.0388, 0.9337], ["Zr", 0.5795, 0.8172, 0.8628], ["O", 0.4779, 0.5021, 0.958], ["O", 0.7368, 0.5809, 0.7171], ["Zr", 0.4989, 0.1509, 0.6481], ["O", 0.4553, 0.4892, 0.6279], ["La", 0.3018, 0.1905, 0.849], ["La", 0.9464, 0.8372, 0.8091], ["O", 0.6655, 0.3489, 0.9615], ["O", 0.8771, 0.3548, 0.6875], ["O", 0.6446, 0.1115, 0.6702], ["La", 0.8085, 0.0972, 0.7098], ["La", 0.6001, 0.1608, 0.8085], ["La", 0.9485, 0.0069, 0.8752], ["La", 0.9658, 0.4725, 0.808], ["O", 0.8379, 0.6628, 0.6318], ["La", 0.9716, 0.6537, 0.8705], ["O", 0.18, 0.1427, 0.8962], ["O", 0.5594, 0.915, 0.7141], ["O", 0.9926, 0.9965, 0.6237], ["La", 0.7591, 0.4814, 0.6775], ["O", 0.5931, 0.6707, 0.8849], ["O", 0.7189, 0.2316, 0.916], ["O", 0.0463, 0.8971, 0.674], ["O", 0.0805, 0.691, 0.9131], ["La", 0.3386, 0.2968, 0.7191], ["O", 0.8587, 0.6651, 0.9591], ["O", 0.1489, 0.3348, 0.6288], ["O", 0.9292, 0.1729, 0.9644], ["O", 0.6752, 0.8734, 0.6261], ["O", 0.8349, 0.2226, 0.8216], ["La", 0.1535, 0.2956, 0.9269], ["O", 0.5364, 0.0177, 0.9587], ["La", 0.6163, 0.5482, 0.8462], ["O", 0.6692, 0.8309, 0.9597], ["O", 0.1057, 0.5809, 0.7621], ["La", 0.5849, 0.7172, 0.7238], ["La", 0.1341, 0.7283, 0.6566], ["O", 0.3575, 0.9925, 0.8057], ["La", 0.1531, 0.1367, 0.6557], ["O", 0.4781, 0.6512, 0.8302], ["La", 0.2745, 0.7669, 0.7861], ["La", 0.4537, 0.0577, 0.7135], ["La", 0.8248, 0.8434, 0.656], ["La", 0.6737, 0.6541, 0.9299], ["O", 0.0854, 0.8503, 0.7721], ["O", 0.1549, 0.4161, 0.8104], ["O", 0.2424, 0.3564, 0.6833], ["La", 0.2815, 0.7184, 0.9291], ["O", 0.9605, 0.2022, 0.8996], ["O", 0.368, 0.403, 0.8575], ["O", 0.4937, 0.2245, 0.7487], ["O", 0.6736, 0.3114, 0.6281], ["O", 0.9971, 0.5062, 0.6289], ["La", 0.2687, 0.0986, 0.7762], ["La", 0.8743, 0.4753, 0.936], ["O", 0.7572, 0.826, 0.8397], ["O", 0.7106, 0.9919, 0.8831], ["La", 0.0005, 0.832, 0.7207], ["O", 0.2129, 0.2673, 0.7623], ["O", 0.225, 0.5004, 0.908], ["La", 0.0747, 0.4846, 0.7176], ["O", 0.0672, 0.5068, 0.9624], ["O", 0.4507, 0.32, 0.8058], ["O", 0.0902, 0.8964, 0.8567], ["O", 0.3287, 0.6735, 0.6275], ["La", 0.5077, 0.8626, 0.6593], ["O", 0.5639, 0.9241, 0.8255], ["La", 0.4954, 0.1707, 0.9318], ["O", 0.4724, 0.7394, 0.7719], ["O", 0.8191, 0.9443, 0.7827], ["O", 0.2067, 0.8302, 0.9624], ["La", 0.6575, 0.4614, 0.7618]]}, "structure_after_r2scan": {"lattice_angstrom": [[9.567, 5.524, 0.0], [-9.567, 5.524, 0.0], [0.0, 0.0, 47.747]], "sites_fractional": [["Ga", 0.9983, 0.505, 0.5909], ["Ga", 0.1661, 0.8357, 0.5796], ["Ga", 0.0007, 0.0014, 0.5867], ["Ga", 0.1676, 0.3357, 0.5908], ["Ga", 0.3348, 0.6674, 0.5897], ["Ga", 0.3339, 0.1693, 0.5885], ["Ga", 0.4947, 0.4998, 0.5912], ["Ga", 0.6645, 0.8357, 0.5892], ["Ga", 0.4981, 0.9964, 0.5856], ["Ga", 0.6677, 0.3351, 0.5898], ["Ga", 0.8294, 0.6624, 0.593], ["Ga", 0.8314, 0.1641, 0.5778], ["N", 0.1663, 0.6668, 0.5749], ["N", 0.3328, 0.003, 0.5729], ["N", 0.1681, 0.1704, 0.5746], ["N", 0.3295, 0.5001, 0.5748], ["N", 0.4982, 0.8306, 0.5736], ["N", 0.5019, 0.3359, 0.5755], ["N", 0.6659, 0.6669, 0.5767], ["N", 0.8326, 0.9977, 0.5727], ["N", 0.6648, 0.1676, 0.5733], ["N", 0.8322, 0.5011, 0.5756], ["N", 0.9948, 0.8292, 0.5745], ["N", 0.9992, 0.3363, 0.5753], ["Ga", 0.1672, 0.6645, 0.5333], ["Ga", 0.3346, 0.0025, 0.5322], ["Ga", 0.1678, 0.1684, 0.534], ["Ga", 0.3336, 0.5, 0.5344], ["Ga", 0.4997, 0.8317, 0.5334], ["Ga", 0.5006, 0.335, 0.5345], ["Ga", 0.6662, 0.6656, 0.5353], ["Ga", 0.8325, 0.9967, 0.5321], ["Ga", 0.6643, 0.1678, 0.5323], ["Ga", 0.8329, 0.5008, 0.5347], ["Ga", 0.9963, 0.8315, 0.5331], ["Ga", 0.0037, 0.337, 0.5334], ["N", 0.0, 0.5, 0.5198], ["N", 0.1667, 0.8333, 0.5198], ["N", 0.0, 0.0, 0.5198], ["N", 0.1667, 0.3333, 0.5198], ["N", 0.3333, 0.6667, 0.5198], ["N", 0.3333, 0.1667, 0.5198], ["N", 0.5, 0.5, 0.5198], ["N", 0.6667, 0.8333, 0.5198], ["N", 0.5, 0.0, 0.5198], ["N", 0.6667, 0.3333, 0.5198], ["N", 0.8333, 0.6667, 0.5198], ["N", 0.8333, 0.1667, 0.5198], ["Ga", 0.0, 0.5, 0.4788], ["Ga", 0.1667, 0.8333, 0.4788], ["Ga", 0.0, 0.0, 0.4788], ["Ga", 0.1667, 0.3333, 0.4788], ["Ga", 0.3333, 0.6667, 0.4788], ["Ga", 0.3333, 0.1667, 0.4788], ["Ga", 0.5, 0.5, 0.4788], ["Ga", 0.6667, 0.8333, 0.4788], ["Ga", 0.5, 0.0, 0.4788], ["Ga", 0.6667, 0.3333, 0.4788], ["Ga", 0.8333, 0.6667, 0.4788], ["Ga", 0.8333, 0.1667, 0.4788], ["N", 0.1667, 0.6667, 0.4654], ["N", 0.3333, 1.0, 0.4654], ["N", 0.1667, 0.1667, 0.4654], ["N", 0.3333, 0.5, 0.4654], ["N", 0.5, 0.8333, 0.4654], ["N", 0.5, 0.3333, 0.4654], ["N", 0.6667, 0.6667, 0.4654], ["N", 0.8333, 1.0, 0.4654], ["N", 0.6667, 0.1667, 0.4654], ["N", 0.8333, 0.5, 0.4654], ["N", 0.0, 0.8333, 0.4654], ["N", 1.0, 0.3333, 0.4654], ["Ga", 0.1667, 0.6667, 0.4244], ["Ga", 0.3333, 1.0, 0.4244], ["Ga", 0.1667, 0.1667, 0.4244], ["Ga", 0.3333, 0.5, 0.4244], ["Ga", 0.5, 0.8333, 0.4244], ["Ga", 0.5, 0.3333, 0.4244], ["Ga", 0.6667, 0.6667, 0.4244], ["Ga", 0.8333, 1.0, 0.4244], ["Ga", 0.6667, 0.1667, 0.4244], ["Ga", 0.8333, 0.5, 0.4244], ["Ga", 0.0, 0.8333, 0.4244], ["Ga", 1.0, 0.3333, 0.4244], ["N", 0.0, 0.5, 0.411], ["N", 0.1667, 0.8333, 0.411], ["N", 0.0, 0.0, 0.411], ["N", 0.1667, 0.3333, 0.411], ["N", 0.3333, 0.6667, 0.411], ["N", 0.3333, 0.1667, 0.411], ["N", 0.5, 0.5, 0.411], ["N", 0.6667, 0.8333, 0.411], ["N", 0.5, 0.0, 0.411], ["N", 0.6667, 0.3333, 0.411], ["N", 0.8333, 0.6667, 0.411], ["N", 0.8333, 0.1667, 0.411], ["Ga", 0.0, 0.5, 0.3701], ["Ga", 0.1667, 0.8333, 0.3701], ["Ga", 0.0, 0.0, 0.3701], ["Ga", 0.1667, 0.3333, 0.3701], ["Ga", 0.3333, 0.6667, 0.3701], ["Ga", 0.3333, 0.1667, 0.3701], ["Ga", 0.5, 0.5, 0.3701], ["Ga", 0.6667, 0.8333, 0.3701], ["Ga", 0.5, 0.0, 0.3701], ["Ga", 0.6667, 0.3333, 0.3701], ["Ga", 0.8333, 0.6667, 0.3701], ["Ga", 0.8333, 0.1667, 0.3701], ["N", 0.1667, 0.6667, 0.3566], ["N", 0.3333, 1.0, 0.3566], ["N", 0.1667, 0.1667, 0.3566], ["N", 0.3333, 0.5, 0.3566], ["N", 0.5, 0.8333, 0.3566], ["N", 0.5, 0.3333, 0.3566], ["N", 0.6667, 0.6667, 0.3566], ["N", 0.8333, 1.0, 0.3566], ["N", 0.6667, 0.1667, 0.3566], ["N", 0.8333, 0.5, 0.3566], ["N", 0.0, 0.8333, 0.3566], ["N", 1.0, 0.3333, 0.3566], ["H", 0.3333, 1.0, 0.3353], ["H", 0.1667, 0.1667, 0.3353], ["H", 0.3333, 0.5, 0.3353], ["H", 0.5, 0.8333, 0.3353], ["H", 0.6667, 0.6667, 0.3353], ["H", 0.6667, 0.1667, 0.3353], ["H", 0.8333, 0.5, 0.3353], ["H", 0.0, 0.8333, 0.3353], ["H", 1.0, 0.3333, 0.3353], ["Ga", 0.0107, 0.5037, 1.0], ["Ga", 0.1763, 0.8393, 0.9994], ["Ga", 0.9961, 0.0139, 0.001], ["Ga", 0.1581, 0.3282, 0.0039], ["Ga", 0.3307, 0.6653, 0.007], ["Ga", 0.3333, 0.1647, 0.9967], ["Ga", 0.499, 0.4956, 0.995], ["Ga", 0.665, 0.8251, 0.9978], ["Ga", 0.5084, 0.0023, 0.9967], ["Ga", 0.6696, 0.3367, 0.9992], ["Ga", 0.8395, 0.6688, 0.9972], ["Ga", 0.8488, 0.1657, 0.0016], ["N", 0.1681, 0.6711, 0.0154], ["N", 0.3439, 0.0059, 0.0127], ["N", 0.1708, 0.1686, 0.0137], ["N", 0.3307, 0.496, 0.0125], ["N", 0.5012, 0.8317, 0.0125], ["N", 0.4978, 0.3319, 0.0121], ["N", 0.6667, 0.6604, 0.0117], ["N", 0.8239, 0.99, 0.0153], ["N", 0.677, 0.1688, 0.0118], ["N", 0.8412, 0.5038, 0.0127], ["N", 0.0057, 0.8449, 0.0108], ["N", 0.0007, 0.3362, 0.016], ["Ga", 0.1651, 0.6672, 0.0556], ["Ga", 0.3357, 0.0018, 0.0533], ["Ga", 0.1681, 0.1658, 0.0548], ["Ga", 0.3347, 0.4985, 0.0547], ["Ga", 0.5027, 0.8361, 0.0542], ["Ga", 0.4992, 0.3331, 0.0529], ["Ga", 0.6667, 0.6653, 0.0527], ["Ga", 0.8317, 0.9981, 0.0552], ["Ga", 0.6678, 0.1673, 0.0532], ["Ga", 0.8339, 0.5004, 0.0534], ["Ga", 0.0001, 0.834, 0.053], ["Ga", 0.9992, 0.3341, 0.0558], ["N", 0.0, 0.5, 0.0678], ["N", 0.1667, 0.8333, 0.0678], ["N", 0.0, 0.0, 0.0678], ["N", 0.1667, 0.3333, 0.0678], ["N", 0.3333, 0.6667, 0.0678], ["N", 0.3333, 0.1667, 0.0678], ["N", 0.5, 0.5, 0.0678], ["N", 0.6667, 0.8333, 0.0678], ["N", 0.5, 0.0, 0.0678], ["N", 0.6667, 0.3333, 0.0678], ["N", 0.8333, 0.6667, 0.0678], ["N", 0.8333, 0.1667, 0.0678], ["Ga", 0.0, 0.5, 0.1088], ["Ga", 0.1667, 0.8333, 0.1088], ["Ga", 0.0, 0.0, 0.1088], ["Ga", 0.1667, 0.3333, 0.1088], ["Ga", 0.3333, 0.6667, 0.1088], ["Ga", 0.3333, 0.1667, 0.1088], ["Ga", 0.5, 0.5, 0.1088], ["Ga", 0.6667, 0.8333, 0.1088], ["Ga", 0.5, 0.0, 0.1088], ["Ga", 0.6667, 0.3333, 0.1088], ["Ga", 0.8333, 0.6667, 0.1088], ["Ga", 0.8333, 0.1667, 0.1088], ["N", 0.1667, 0.6667, 0.1222], ["N", 0.3333, 1.0, 0.1222], ["N", 0.1667, 0.1667, 0.1222], ["N", 0.3333, 0.5, 0.1222], ["N", 0.5, 0.8333, 0.1222], ["N", 0.5, 0.3333, 0.1222], ["N", 0.6667, 0.6667, 0.1222], ["N", 0.8333, 1.0, 0.1222], ["N", 0.6667, 0.1667, 0.1222], ["N", 0.8333, 0.5, 0.1222], ["N", 0.0, 0.8333, 0.1222], ["N", 1.0, 0.3333, 0.1222], ["Ga", 0.1667, 0.6667, 0.1632], ["Ga", 0.3333, 1.0, 0.1632], ["Ga", 0.1667, 0.1667, 0.1632], ["Ga", 0.3333, 0.5, 0.1632], ["Ga", 0.5, 0.8333, 0.1632], ["Ga", 0.5, 0.3333, 0.1632], ["Ga", 0.6667, 0.6667, 0.1632], ["Ga", 0.8333, 1.0, 0.1632], ["Ga", 0.6667, 0.1667, 0.1632], ["Ga", 0.8333, 0.5, 0.1632], ["Ga", 0.0, 0.8333, 0.1632], ["Ga", 1.0, 0.3333, 0.1632], ["N", 0.0, 0.5, 0.1766], ["N", 0.1667, 0.8333, 0.1766], ["N", 0.0, 0.0, 0.1766], ["N", 0.1667, 0.3333, 0.1766], ["N", 0.3333, 0.6667, 0.1766], ["N", 0.3333, 0.1667, 0.1766], ["N", 0.5, 0.5, 0.1766], ["N", 0.6667, 0.8333, 0.1766], ["N", 0.5, 0.0, 0.1766], ["N", 0.6667, 0.3333, 0.1766], ["N", 0.8333, 0.6667, 0.1766], ["N", 0.8333, 0.1667, 0.1766], ["Ga", 0.0, 0.5, 0.2176], ["Ga", 0.1667, 0.8333, 0.2176], ["Ga", 0.0, 0.0, 0.2176], ["Ga", 0.1667, 0.3333, 0.2176], ["Ga", 0.3333, 0.6667, 0.2176], ["Ga", 0.3333, 0.1667, 0.2176], ["Ga", 0.5, 0.5, 0.2176], ["Ga", 0.6667, 0.8333, 0.2176], ["Ga", 0.5, 0.0, 0.2176], ["Ga", 0.6667, 0.3333, 0.2176], ["Ga", 0.8333, 0.6667, 0.2176], ["Ga", 0.8333, 0.1667, 0.2176], ["N", 0.1667, 0.6667, 0.231], ["N", 0.3333, 1.0, 0.231], ["N", 0.1667, 0.1667, 0.231], ["N", 0.3333, 0.5, 0.231], ["N", 0.5, 0.8333, 0.231], ["N", 0.5, 0.3333, 0.231], ["N", 0.6667, 0.6667, 0.231], ["N", 0.8333, 1.0, 0.231], ["N", 0.6667, 0.1667, 0.231], ["N", 0.8333, 0.5, 0.231], ["N", 0.0, 0.8333, 0.231], ["N", 1.0, 0.3333, 0.231], ["H", 0.3333, 1.0, 0.2523], ["H", 0.1667, 0.1667, 0.2523], ["H", 0.3333, 0.5, 0.2523], ["H", 0.5, 0.8333, 0.2523], ["H", 0.6667, 0.6667, 0.2523], ["H", 0.6667, 0.1667, 0.2523], ["H", 0.8333, 0.5, 0.2523], ["H", 0.0, 0.8333, 0.2523], ["H", 1.0, 0.3333, 0.2523], ["O", 0.2955, 0.142, 0.9588], ["O", 0.6702, 0.6554, 0.7918], ["La", 0.3267, 0.9169, 0.8582], ["O", 0.5057, 0.2627, 0.6851], ["O", 0.7622, 0.3637, 0.7851], ["O", 0.1882, 0.6994, 0.8299], ["La", 0.3483, 0.4841, 0.7879], ["O", 0.3324, 0.9565, 0.9085], ["La", 0.1225, 0.9215, 0.9299], ["O", 0.2282, 0.046, 0.7241], ["O", 0.3375, 0.1551, 0.6266], ["O", 0.5256, 0.1727, 0.8551], ["O", 0.5146, 0.656, 0.6772], ["La", 0.8895, 0.27, 0.6455], ["O", 0.8483, 0.5984, 0.8277], ["O", 0.2392, 0.6139, 0.6804], ["O", 0.4857, 0.9975, 0.6226], ["Zr", 0.33, 0.5158, 0.6554], ["O", 0.0067, 0.6384, 0.6997], ["O", 0.0996, 0.0827, 0.8131], ["O", 0.987, 0.4558, 0.862], ["O", 0.896, 0.8911, 0.9148], ["O", 0.7647, 0.5287, 0.899], ["La", 0.9852, 0.188, 0.7875], ["La", 0.8012, 0.2374, 0.8726], ["O", 0.4626, 0.4981, 0.7446], ["O", 0.9265, 0.108, 0.6691], ["O", 0.389, 0.7657, 0.8788], ["O", 0.9475, 0.2542, 0.7414], ["O", 0.3516, 0.9569, 0.6711], ["La", 0.2432, 0.5248, 0.8602], ["O", 0.8156, 0.8785, 0.7095], ["Zr", 0.6307, 0.8167, 0.8005], ["La", 0.783, 0.044, 0.9342], ["Zr", 0.584, 0.8202, 0.8635], ["O", 0.4732, 0.5014, 0.9577], ["O", 0.7348, 0.5756, 0.7187], ["Zr", 0.4999, 0.151, 0.6486], ["O", 0.455, 0.4885, 0.628], ["La", 0.3056, 0.1965, 0.8471], ["La", 0.9377, 0.8292, 0.8085], ["O", 0.6645, 0.3479, 0.9616], ["O", 0.884, 0.3538, 0.688], ["O", 0.6463, 0.1146, 0.6705], ["La", 0.8079, 0.097, 0.7096], ["La", 0.5995, 0.1617, 0.8092], ["La", 0.9561, 0.0074, 0.8744], ["La", 0.9696, 0.4704, 0.8098], ["O", 0.8359, 0.6616, 0.6314], ["La", 0.9632, 0.651, 0.8709], ["O", 0.1909, 0.1307, 0.8957], ["O", 0.5579, 0.9162, 0.7136], ["O", 0.9937, 0.994, 0.6239], ["La", 0.759, 0.4761, 0.6806], ["O", 0.5981, 0.6728, 0.8844], ["O", 0.7381, 0.229, 0.9188], ["O", 0.0425, 0.8854, 0.6736], ["O", 0.0827, 0.6925, 0.9131], ["La", 0.345, 0.3037, 0.7191], ["O", 0.8584, 0.6649, 0.9594], ["O", 0.1484, 0.3324, 0.629], ["O", 0.9727, 0.1492, 0.9723], ["O", 0.6754, 0.8756, 0.6261], ["O", 0.8309, 0.219, 0.8231], ["La", 0.196, 0.3011, 0.9244], ["O", 0.5434, 0.0123, 0.959], ["La", 0.605, 0.5404, 0.8441], ["O", 0.6794, 0.8336, 0.96], ["O", 0.1345, 0.5639, 0.7666], ["La", 0.5872, 0.7209, 0.7247], ["La", 0.1308, 0.7239, 0.6585], ["O", 0.35, 0.0048, 0.8084], ["La", 0.1497, 0.1309, 0.6569], ["O", 0.4744, 0.6478, 0.8302], ["La", 0.2747, 0.778, 0.7868], ["La", 0.4521, 0.0581, 0.7142], ["La", 0.8211, 0.8375, 0.6561], ["La", 0.6757, 0.6523, 0.9292], ["O", 0.0866, 0.8419, 0.7712], ["O", 0.1493, 0.3968, 0.8157], ["O", 0.2399, 0.3543, 0.6837], ["La", 0.2897, 0.7248, 0.9286], ["O", 0.9771, 0.2, 0.9016], ["O", 0.366, 0.3972, 0.8644], ["O", 0.4887, 0.217, 0.7518], ["O", 0.6734, 0.3082, 0.6279], ["O", 0.0003, 0.5088, 0.6289], ["La", 0.2585, 0.0957, 0.7752], ["La", 0.8786, 0.4768, 0.9364], ["O", 0.7587, 0.8361, 0.8392], ["O", 0.7146, 0.9905, 0.8854], ["La", 0.9976, 0.8283, 0.7212], ["O", 0.2096, 0.2707, 0.7621], ["O", 0.2355, 0.5067, 0.91], ["La", 0.0799, 0.4793, 0.7195], ["O", 0.0628, 0.4945, 0.9642], ["O", 0.4587, 0.3503, 0.8085], ["O", 0.0821, 0.8897, 0.857], ["O", 0.3297, 0.673, 0.6279], ["La", 0.5058, 0.8614, 0.66], ["O", 0.5579, 0.9235, 0.8264], ["La", 0.5059, 0.1628, 0.9315], ["O", 0.473, 0.749, 0.7722], ["O", 0.8121, 0.9487, 0.7816], ["O", 0.2112, 0.8272, 0.9632], ["La", 0.6507, 0.4615, 0.7653]]}, "definitions": "The barrier for holes is the channel's valence edge less the insulator's, and that for electrons is the insulator's conduction edge less the channel's. By our own rule, the glass's valence edge passes over one filled level for every 20 anions, which in oxides usually puts it 0.2 to 0.7 eV under the highest, and with nitrogen can put it further. Its conduction edge passes over up to as many empty levels that are spread over fewer than ten atoms.", "run_times": ["r²SCAN and HSE06 on the channel's crystal (4 atoms): 11 s on 16 vCPUs (Intel Xeon).", "melt, quench and vibrations of the glass with PET-MAD, 6 runs (92 atoms): 1,346 to 2,226 s each on 4 vCPUs (AMD EPYC).", "r²SCAN relaxation of the glass in the DFT code, 6 runs (92 atoms): 296 to 988 s each on 16 vCPUs (AMD EPYC, Intel Xeon).", "levels of the glass in the DFT code, once with HSE06 and twice with dielectric-dependent PBE0, 6 runs (92 atoms): 270 to 587 s each on 16 vCPUs (AMD EPYC, Intel Xeon).", "melt and quench of the insulator on the channel with PET-MAD, 10 runs (274 atoms): 1,052 to 1,967 s each on 16 vCPUs (AMD EPYC).", "r²SCAN relaxation of the stack in the DFT code, 10 runs (364 atoms): 692 to 1,546 s each on 16 vCPUs (AMD EPYC, Intel Xeon)."]}